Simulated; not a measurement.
{"formula": "Sc3O3N", "space_group": "P2_1/m", "property": "relaxed structure and formation energy", "method": {"name": "r²SCAN", "program": "dft", "known_error": "On oxides and halides in our tests, it missed measured formation enthalpies by 0.07 eV per atom and volumes by 1% on average. Its competing phases and elements may have used one too. Put on one zero, their energies agreed within 0.13 meV per atom in nine of ten, but about one magnetic run in fifty ended in another state."}, "notes": ["A learned potential took the relaxation's first steps, and DFT finished it. No distortion of lower symmetry was looked for, except any that an order of spins or orbitals brings, so the crystal may be unstable against one.", "The hull is built from a list of measured and predicted phases of these elements, in the same method. Most of those were relaxed by a learned potential and then loosely by DFT, which in a few left the potential's cell as it was.", "In our tests the cohesive energies of 22 transition metals missed by 0.4 eV per atom on average, and a compound carries its elements' errors in proportion.", "A label such as Sc1 counts that element's sites, in the structure's order.", "The formation energy is relative to hcp Sc (ferromagnetic in r²SCAN, unlike the real metal; the moments lower that metal by about 40 meV per Sc atom), O₂ molecules and N₂ molecules.", "Our list of phases has no other structure of this formula, so none was compared.", "The gap in r²SCAN is typically 20 to 30% too narrow, by our tests."], "values": {"formation_energy_eV_per_atom": -3.289, "energy_above_hull_meV_per_atom": 89, "cohesive_energy_eV_per_atom": 6.92, "band_gap_eV": 1.6, "gap_is_direct": false, "least_direct_gap_eV": 1.62, "density_g_per_cm3": 4.07, "volume_Å3_per_atom": 11.48, "magnetic_order": "none", "dimensions_of_bonding": 3, "is_polar": false, "nearest_neighbours_Å": {"Sc–O": 2.0, "Sc–N": 2.16}, "neighbours": {"Sc1": "3 O (1 at 2.04 and 2 at 2.19 Å) and 3 N (2 at 2.16 and 1 at 2.33 Å) [ScO₃N₃ octahedron, angles 84 to 97°]", "Sc2": "6 O at 2.16 to 2.21 Å and 1 N at 2.69 Å", "Sc3": "4 O (1 at 2.00, 2 at 2.19 and 1 at 2.27 Å) and 2 N at 2.16 Å [ScO₄N₂ octahedron, uneven bonds, angles 82 to 100°]", "O1 and O2": "4 Sc at 2.00 to 2.21 Å", "O3": "5 Sc (4 at 2.19 and 1 at 2.27 Å)", "N": "6 Sc (4 at 2.16, 1 at 2.33 and 1 at 2.69 Å)"}, "shortest_distances_of_other_pairs_Å": {"Sc–Sc": 2.95}, "lowest_mixture_of_other_formulas": [{"formula": "Sc2O3", "space_group": "Ia-3", "share_of_atoms": 0.714, "formation_energy_eV_per_atom": -3.857, "structure_is_from": "the Materials Project"}, {"formula": "ScN", "space_group": "Fm-3m", "share_of_atoms": 0.286, "formation_energy_eV_per_atom": -2.18, "structure_is_from": "the Materials Project"}], "energy_above_that_mixture_meV_per_atom": 89}, "structure": {"cell": {"a": 5.951, "b": 3.143, "c": 8.728, "beta": 100.1}, "sites": [["Sc", "2e", 0.0867, 0.25, 0.359], ["Sc", "2e", 0.233, 0.25, 0.9433], ["Sc", "2e", 0.5894, 0.25, 0.3512], ["O", "2e", 0.015, 0.25, 0.1216], ["O", "2e", 0.5485, 0.25, 0.1191], ["O", "2e", 0.6524, 0.25, 0.6152], ["N", "2e", 0.1589, 0.25, 0.6298]], "relaxed_in": "r²SCAN", "before_relaxation": {"source": "a calculated one from the Alexandria database", "space_group": "P2_1/m", "cell": {"a": 5.995, "b": 3.162, "c": 8.797, "beta": 100.05}, "sites": [["Sc", "2e", 0.0866, 0.25, 0.3591], ["Sc", "2e", 0.2329, 0.25, 0.9431], ["Sc", "2e", 0.5901, 0.25, 0.3512], ["O", "2e", 0.0148, 0.25, 0.1216], ["O", "2e", 0.5489, 0.25, 0.1193], ["O", "2e", 0.6523, 0.25, 0.6157], ["N", "2e", 0.1585, 0.25, 0.6295]]}}, "notes_on_the_results": {"notes": ["Through its 3 O and 3 N, Sc1 shares edges with 10 Sc, and corners with 6 Sc (Sc–O/N–Sc 133 to 179°). Through its 6 O and 1 N, Sc2 shares edges with 10 Sc, and corners with 3 Sc. Through its 4 O and 2 N, Sc3 shares edges with 10 Sc, and corners with 5 Sc (Sc–O/N–Sc 130 to 173°).", "No moments survive from a start with parallel spins.", "The band gap is indirect, from a point near k = (0.28, 0, −0.06) to the zone-boundary point k = (0, 0, 0.5). The least direct gap lies at Γ. Here k is in the reciprocal axes of the conventional cell."]}, "run_times": {"relaxation_and_ground_state": ["The learned potential PET-MAD, first guess at the structure, which DFT may not use (14 atoms): 13 s on 4 vCPUs (AMD EPYC).", "r²SCAN single point, 2 runs (14 atoms): 15 s (60 k-points, spin-polarised) and 19 s (240 k-points) on 4 vCPUs (AMD EPYC).", "r²SCAN relaxation (14 atoms, 60 k-points, 6 steps): 9 s on 16 vCPUs (AMD EPYC).", "r²SCAN single point with band energies (14 atoms, 60 k-points, bands at 137 k-points): 9 s on 16 vCPUs (AMD EPYC).", "r²SCAN single point with band energies (14 atoms, 60 k-points, bands at 32 k-points): 12 s on 4 vCPUs (AMD EPYC).", "Together these used 8.7 vCPU-minutes."]}}